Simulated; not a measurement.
{"formula": "Mg15Al", "space_group": "P-6m2", "property": "plasma frequency and Fermi velocity", "method": {"name": "r²SCAN", "program": "The DFT code and BoltzTraP2 26.3.1", "known_error": "In our tests on 28 metals, its plasma frequencies missed the measured ones by 13% in the median and were mostly too high, most of all in the magnets Fe and FeSn, at 1.7 and 2.6 times the measured."}, "notes": ["BoltzTraP2 interpolated the bands from 2254 irreducible k-points. The sums over the Fermi surface are at 300 K, without spin–orbit coupling. The plasma frequency is Drude's, unscreened. All electrons are taken to have one mean free path λ, which isn't calculated. Correlations that make electrons heavier are left out."], "values": {"plasma_frequency_eV": 5.94, "rms_fermi_velocity_1e5_m_per_s": 8.89, "resistivity_times_mean_free_path_1e-16_ohm_m2": 13.2, "lowest_plasma_frequency_eV": 5.91, "highest_plasma_frequency_eV": 6.0, "resistivity_times_mean_free_path_along_best_axis_1e-16_ohm_m2": 13.1, "resistivity_times_mean_free_path_along_worst_axis_1e-16_ohm_m2": 13.3}, "structure": {"cell": {"a": 6.318, "c": 10.221}, "sites": [["Mg", "1a", 0, 0, 0], ["Mg", "2h", "1/3", "2/3", 0.2485], ["Mg", "3j", 0.501, 0.499, 0], ["Mg", "3k", 0.4986, 0.5014, 0.5], ["Mg", "6n", 0.8346, 0.1654, 0.2546], ["Al", "1b", 0, 0, 0.5]], "relaxed_in": "r²SCAN", "starting_structure": "a calculated one from the Materials Project"}, "ground_state": {"method": "r²SCAN", "program": "dft", "energy_above_hull_meV_per_atom": 11, "magnetic_order": "none"}, "notes_on_the_results": {"notes": ["The plasma frequency is 5.91 eV in the ab plane and 6.00 along c, with a root mean square of 5.94. On their own k-mesh, these sums have 0.38 states per eV and atom at the Fermi level.", "The resistivity times λ is 13.1 × 10⁻¹⁶ Ω m² in the ab plane and 13.3 along c, with a harmonic mean of 13.2."]}, "run_times": {"this_property": ["r²SCAN single point with band energies, 12 runs (16 atoms, 196 k-points): from 10 s (bands at 30 k-points) to 79 s (bands at 1,127 k-points) on 16 vCPUs (AMD EPYC), summing to 7.4 min.", "BoltzTraP2, band interpolation and Boltzmann transport, 6 runs (16 atoms): from 8 s (10 bands, 30 irreducible k-points) to 45 s (11 bands, 2,254 irreducible k-points) on 4 vCPUs (Intel Xeon), summing to 1.7 min.", "Together these used 2.1 vCPU-hours."]}}